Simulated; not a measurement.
{"formula": "C10H13ClN6O3", "space_group": "P-1", "property": "relaxed structure and formation energy", "method": {"name": "r²SCAN+rVV10", "program": "dft", "known_error": "On molecular and organic crystals with hydrogen in our tests, none with a Hubbard U, it put 14 formation energies 0.1 eV per atom below their measured enthalpies, and made volumes 5% too small, on average. Its competing phases and elements may have used any of our builds. Put on one zero, their energies agreed within 0.13 meV per atom in nine of ten, but about one magnetic run in fifty ended in another state."}, "notes": ["The hull is built from a list of measured and predicted phases of these elements, in the same method. Most of those were relaxed by a learned potential and then loosely by DFT, which in a few left the potential's cell as it was.", "The formation energy leaves out zero-point energy, which matters with so much hydrogen, and in our tests those of compounds rich in N–H bonds lay 0.06 to 0.19 eV per atom below their measured enthalpies.", "The cohesive energy is relative to free atoms, and not to free molecules.", "An organic compound can lie far above the hull and still keep, since its bonds change only over high barriers.", "The groups are judged by their atoms' distances, and leave out bonds to metals.", "A label such as C1 counts that element's sites, in the structure's order.", "The formation energy is relative to graphite, H₂ molecules, O₂ molecules, N₂ molecules and Cl₂ molecules.", "Our list of phases has no other structure of this formula, so none was compared.", "In a crystal of molecules, the gap in r²SCAN+rVV10 was typically 35 to 45% narrower than by G₀W₀ in our tests."], "values": {"formation_energy_eV_per_atom": -0.273, "energy_above_hull_meV_per_atom": 224, "cohesive_energy_eV_per_atom": 4.7, "band_gap_eV": 3.36, "gap_is_direct": false, "least_direct_gap_eV": 3.42, "density_g_per_cm3": 1.65, "volume_Å3_per_atom": 9.19, "magnetic_order": "none", "covalent_groups_of_non_metals_per_formula_unit": {"C10H13N6O3": 1}, "dimensions_of_bonding": 0, "is_polar": false, "nearest_neighbours_Å": {"H–O": 0.98, "H–N": 1.02, "C–H": 1.08, "C–N": 1.16, "C–O": 1.32, "C–C": 1.39, "H–Cl": 2.12}, "neighbours": {"C1 and C10": "1 H at 1.08 to 1.10 Å, 1 O at 1.43 to 1.46 Å and 2 C at 1.50 to 1.54 Å", "C2": "2 H at 1.10 Å (108° apart), 1 O at 1.42 Å and 1 C at 1.50 Å (O–C–C 110°)", "C3": "1 H at 1.10 Å, 1 N at 1.43 Å and 2 C at 1.53 and 1.54 Å", "C4": "1 H at 1.08 Å and 2 N at 1.33 and 1.34 Å (N–C–N 113°)", "C5": "2 N at 1.35 and 1.36 Å and 1 C at 1.40 Å", "C6": "2 C at 1.39 and 1.40 Å and 1 N at 1.39 Å", "C7": "1 N at 1.16 Å and 1 C at 1.39 Å (N–C–C 179°)", "C8": "1 H at 1.09 Å, 1 O at 1.42 Å, 1 N at 1.44 Å and 1 C at 1.54 Å", "C9": "2 N at 1.30 and 1.32 Å and 1 O at 1.32 Å", "H1, H3, H4, H6, H7, H10 and H12": "1 C at 1.08 to 1.10 Å", "H2 and H9": "1 N at 1.02 Å, facing 1 O at 1.82 to 1.92 Å (N–H···O 156 to 161°)", "H5 and H13": "1 N at 1.02 Å, facing 1 Cl at 2.29 to 2.46 Å (N–H···Cl 134 to 145°)", "H8": "1 N at 1.02 Å, facing 1 Cl at 2.22 Å (N–H···Cl 169°)", "H11": "1 O at 0.98 Å, facing 1 Cl at 2.12 Å (O–H···Cl 169°)", "O1 and O3": "2 C at 1.32 to 1.46 Å (108 to 109° apart)", "O2": "1 H at 0.98 Å and 1 C at 1.42 Å", "N1": "2 H at 1.02 Å (120° apart) and 1 C at 1.30 Å", "N2": "2 C at 1.33 and 1.36 Å (106° apart)", "N3, N4 and N6": "1 H at 1.02 Å and 2 C at 1.32 to 1.44 Å (C–N–C 107 to 124°)", "N5": "1 C at 1.16 Å", "Cl": "1 H at 2.12 Å"}, "lowest_mixture_of_other_formulas": [{"formula": "NH4CH2O2N", "space_group": "Ibam", "share_of_atoms": 0.5, "formation_energy_eV_per_atom": -0.731, "structure_is_from": "the Materials Project"}, {"formula": "C", "share_of_atoms": 0.258}, {"formula": "NH4Cl", "space_group": "P-43m", "share_of_atoms": 0.182, "formation_energy_eV_per_atom": -0.706, "structure_is_from": "the Materials Project"}, {"formula": "N2", "space_group": "P4_2/mnm", "share_of_atoms": 0.061, "formation_energy_eV_per_atom": -0.047, "structure_is_from": "the Materials Project"}], "energy_above_that_mixture_meV_per_atom": 224}, "structure": {"cell": {"a": 7.016, "b": 7.917, "c": 12.789, "alpha": 72.18, "beta": 77.14, "gamma": 64.42}, "sites": [["C", "2i", 0.0993, 0.1701, 0.3316], ["C", "2i", 0.1296, 0.7143, 0.6361], ["C", "2i", 0.1891, 0.2391, 0.2134], ["C", "2i", 0.2297, 0.8055, 0.9954], ["C", "2i", 0.2326, 0.5371, 0.1032], ["C", "2i", 0.2458, 0.5222, 0.9951], ["C", "2i", 0.2619, 0.3743, 0.9524], ["C", "2i", 0.3237, 0.8905, 0.2749], ["C", "2i", 0.3733, 0.1132, 0.683], ["C", "2i", 0.3816, 0.0553, 0.1952], ["H", "2i", 0.0764, 0.2684, 0.1566], ["H", "2i", 0.1108, 0.0837, 0.6628], ["H", "2i", 0.146, 0.5664, 0.6452], ["H", "2i", 0.1715, 0.772, 0.5488], ["H", "2i", 0.1669, 0.2789, 0.5712], ["H", "2i", 0.1955, 0.1673, 0.3899], ["H", "2i", 0.2244, 0.9506, 0.9645], ["H", "2i", 0.2351, 0.4427, 0.2694], ["H", "2i", 0.2526, 0.7334, 0.8442], ["H", "2i", 0.3061, 0.7931, 0.2369], ["H", "2i", 0.4084, 0.6649, 0.6697], ["H", "2i", 0.4261, 0.0426, 0.1103], ["H", "2i", 0.4867, 0.3242, 0.5939], ["O", "2i", 0.1262, 0.9783, 0.3357], ["O", "2i", 0.2616, 0.7202, 0.7032], ["O", "2i", 0.4315, 0.9583, 0.765], ["N", "2i", 0.203, 0.1621, 0.6368], ["N", "2i", 0.2239, 0.7131, 0.1011], ["N", "2i", 0.229, 0.407, 0.2004], ["N", "2i", 0.2412, 0.6998, 0.9285], ["N", "2i", 0.2746, 0.2491, 0.9181], ["N", "2i", 0.4976, 0.7945, 0.3427], ["Cl", "2i", 0.3026, 0.4635, 0.4258]], "relaxed_in": "r²SCAN+rVV10", "before_relaxation": {"source": "a measured one from the Crystallography Open Database", "space_group": "P-1", "cell": {"a": 7.058, "b": 7.96, "c": 12.89, "alpha": 72.22, "beta": 77.3, "gamma": 65.4}, "sites": [["C", "2i", 0.104, 0.1686, 0.3321], ["C", "2i", 0.121, 0.717, 0.6353], ["C", "2i", 0.1932, 0.2355, 0.2143], ["C", "2i", 0.2293, 0.8, 0.9944], ["C", "2i", 0.2362, 0.5326, 0.102], ["C", "2i", 0.2463, 0.5177, 0.9962], ["C", "2i", 0.2628, 0.3673, 0.954], ["C", "2i", 0.3199, 0.8911, 0.2768], ["C", "2i", 0.3782, 0.1129, 0.681], ["C", "2i", 0.3813, 0.0538, 0.1971], ["H", "2i", 0.0882, 0.2657, 0.1638], ["H", "2i", 0.133, 0.094, 0.6569], ["H", "2i", 0.1387, 0.5835, 0.6438], ["H", "2i", 0.1605, 0.7699, 0.5573], ["H", "2i", 0.183, 0.254, 0.5844], ["H", "2i", 0.1941, 0.1629, 0.3841], ["H", "2i", 0.2242, 0.9269, 0.9685], ["H", "2i", 0.241, 0.437, 0.2569], ["H", "2i", 0.245, 0.725, 0.8577], ["H", "2i", 0.3101, 0.8048, 0.2375], ["H", "2i", 0.374, 0.676, 0.6768], ["H", "2i", 0.4091, 0.0433, 0.1194], ["H", "2i", 0.497, 0.301, 0.6044], ["O", "2i", 0.1257, 0.9782, 0.3374], ["O", "2i", 0.2536, 0.7223, 0.7024], ["O", "2i", 0.4336, 0.9588, 0.7626], ["N", "2i", 0.2104, 0.1604, 0.6355], ["N", "2i", 0.2266, 0.7094, 0.0995], ["N", "2i", 0.2367, 0.4028, 0.1997], ["N", "2i", 0.24, 0.6939, 0.9286], ["N", "2i", 0.2753, 0.2434, 0.921], ["N", "2i", 0.4917, 0.796, 0.3445], ["Cl", "2i", 0.3099, 0.4589, 0.4254]]}}, "measured": ["Measured at 100 K: a = 7.058 Å, b = 7.960 Å, c = 12.890 Å, α = 72.22°, β = 77.30° and γ = 65.40° (Powner et al., Journal of the American Chemical Society, 2011; COD 4105800). The relaxed volume is 2.7% smaller. In the measured cell, the relaxed fractional coordinates put every atom but H within 0.06 Å of its measured place, and every H within 0.23 Å. A measured place of H is often rough, above all where it was found with X-rays, which hardly see H and put it too near the atom that it is bonded to."], "notes_on_the_results": {"notes": ["DFT reaches this structure both by itself and after a learned potential has taken the relaxation's first steps. No distortion of lower symmetry was looked for, except any that an order of spins or orbitals brings, so the crystal may be unstable against one.", "The strongest bonds, judged by their lengths, form separate C₁₀H₁₃O₃N₆ groups and single Cl atoms, and the shortest contact between those is H–O at 1.82 Å. That joins two of one kind of part, and not parts of different kinds. Between atoms other than H it is O–N at 2.81 Å.", "No moments survive from a start with parallel spins.", "The band gap is indirect, from a point near k = (0.5, 0.17, 0.44) to Γ. The least direct gap lies at Γ. Here k is in the reciprocal axes of the conventional cell."]}, "run_times": {"relaxation_and_ground_state": ["The learned potential PET-MAD, first guess at the structure, which DFT may not use (66 atoms): 51 s on 4 vCPUs (AMD EPYC).", "r²SCAN+rVV10 single point, 2 runs (66 atoms, 18 k-points, spin-polarised): 15 to 20 s each on 16 vCPUs.", "r²SCAN+rVV10 relaxation, 4 runs (66 atoms): from 13 s (12 k-points, 6 steps) to 56 s (80 k-points, 2 steps) on 16 vCPUs, summing to 2.1 min.", "r²SCAN+rVV10 single point with band energies, 2 runs (66 atoms, 18 k-points): 10 s (bands at 22 k-points) and 23 s (bands at 89 k-points) on 16 vCPUs (AMD EPYC).", "Together these used 55 vCPU-minutes."]}}